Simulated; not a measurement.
{"formula": "SrBPO5", "space_group": "P3_121", "property": "Seebeck coefficient against doping and temperature", "of": {"carriers": "holes"}, "method": {"name": "Boltzmann equation at a constant relaxation time, on HSE06's bands with spin–orbit coupling, as our own script fitted them to its levels and r²SCAN's", "program": "The DFT code and BoltzTraP2 26.3.1"}, "notes": ["BoltzTraP2 interpolated the bands from 117 k-points that symmetry leaves distinct, and misses further points near the edges by about 1 meV.", "Each mass is that of one parabolic band with as many holes and the same conductivity or Seebeck coefficient.", "While one sign of carrier conducts, the coefficient depends on how the relaxation time changes with energy, and not on its length. The second set of values has scattering in proportion to the density of states, which in doped crystals missed measurements by more, nearly always falling short, and sometimes had the wrong sign.", "The highest power factor is sought among the dopings of 10¹⁷ to 10²¹ per cm³ that give the coefficient the carriers' own sign, and leave the Fermi level within 0.5 eV of the gap.", "Doping only moves the Fermi level in the static crystal's bands, which is crude at 10²¹ per cm³. Phonon drag and polarons are left out, and whether the crystal can be so doped or so heated isn't calculated.", "The remaining notes are on the crystal's structure and ground state.", "The gap in r²SCAN is typically 20 to 30% too narrow, by our tests."], "caution": "Some of these results are doubtful; see the notes after them.", "values": {"net_doping_per_cm3": [1e+18, 1e+19, 1e+20, 1e+21], "seebeck_coefficient_microvolt_per_K": {"300 K": [637, 440, 251, 87], "600 K": [714, 515, 318, 119], "900 K": [737, 538, 339, 134]}, "seebeck_coefficient_with_scattering_by_density_of_states_microvolt_per_K": {"300 K": [560, 364, 184, 102], "600 K": [692, 494, 302, 134], "900 K": [736, 537, 340, 144]}, "seebeck_coefficient_by_axis_microvolt_per_K": {"a": {"300 K": [574, 376, 182, 3], "600 K": [636, 438, 240, 43], "900 K": [670, 472, 274, 78]}, "c": {"300 K": [647, 449, 260, 91], "600 K": [720, 521, 323, 122], "900 K": [740, 542, 343, 136]}}, "conductivity_over_relaxation_time_1e18_per_ohm_m_s": {"300 K": [0.018, 0.18, 1.8, 16], "600 K": [0.016, 0.16, 1.6, 15], "900 K": [0.015, 0.15, 1.5, 14]}, "conductivity_over_relaxation_time_by_axis_1e18_per_ohm_m_s": {"a": {"300 K": [0.0036, 0.035, 0.31, 1.1], "600 K": [0.0018, 0.018, 0.16, 0.84], "900 K": [0.0012, 0.012, 0.11, 0.68]}, "c": {"300 K": [0.047, 0.47, 4.7, 46], "600 K": [0.045, 0.45, 4.5, 43], "900 K": [0.042, 0.42, 4.2, 40]}}, "fermi_level_below_the_valence_band_top_eV": {"300 K": [-0.12, -0.06, 0.0, 0.11], "600 K": [-0.3, -0.18, -0.06, 0.1], "900 K": [-0.5, -0.32, -0.14, 0.08]}, "conductivity_mass_in_electron_masses": {"300 K": [1.6, 1.6, 1.6, 1.8], "600 K": [1.7, 1.7, 1.7, 1.9], "900 K": [1.9, 1.9, 1.9, 2.1]}, "seebeck_mass_in_electron_masses": {"300 K": [3.0, 3.1, 3.2, 3.1], "600 K": [2.8, 2.7, 2.7, 2.2], "900 K": [2.2, 2.2, 2.2, 1.7]}, "highest_power_factor_over_relaxation_time_1e10_W_per_m_K2_s": {"300 K": 16, "600 K": 25, "900 K": 28}, "doping_at_that_power_factor_per_cm3": {"300 K": 5e+20, "600 K": 5e+20, "900 K": 5e+20}, "seebeck_coefficient_at_that_power_factor_microvolt_per_K": {"300 K": 142, "600 K": 180, "900 K": 191}, "gap_of_these_bands_eV": 7.43}, "structure": {"cell": {"a": 6.864, "c": 6.823}, "sites": [["Sr", "3a", 0.3936, 0, "1/3"], ["B", "3a", 0.9013, 0, "1/3"], ["P", "3b", 0.4047, 0, "5/6"], ["O", "3b", 0.9557, 0, "5/6"], ["O", "6c", 0.1381, 0.5869, 0.3119], ["O", "6c", 0.1498, 0.3373, 0.0387]], "relaxed_in": "r²SCAN", "starting_structure": "a measured one from the Crystallography Open Database"}, "ground_state": {"method": "r²SCAN", "program": "dft", "energy_above_hull_meV_per_atom": 0, "magnetic_order": "none"}, "notes_on_the_results": {"notes": ["The bands are r²SCAN's, corrected by a fit to HSE06's own levels at 36 k-points. Near the edges the fit misses a point that is left out of it by about 1 meV, on average.", "The bands have a gap of 7.43 eV, against a gap of 6.28 eV in r²SCAN with spin–orbit coupling.", "Within 0.3 eV of their top, the valence bands have maxima at Γ (one valley).", "The values without an axis are for grains of all orientations side by side. It can conduct under 5% as well in the plane of a and b as it does at best, so the coefficient there is of little use."], "on_the_method": {"known_error": "In our only tests with gaps over 1 eV in r²SCAN, on three oxides and TiCoSb, whose gaps reach 2.2 eV, it fell short of all 14 measured coefficients, typically by a third."}}, "run_times": {"this_property": ["r²SCAN+SOC single point with band energies, 5 runs (24 atoms, 48 k-points): from 22 s (bands at 7 k-points) to 86 s (bands at 79 k-points) on 16 vCPUs (AMD EPYC), summing to 3.6 min.", "Gaussian-process model of a hybrid's correction to the bands, 3 runs: 1 to 2 s each on 4 vCPUs (AMD EPYC), summing to 5 s.", "HSE06+SOC single point with band energies, 3 runs (24 atoms, 18 k-points, light settings): from 5.2 min (bands at 9 k-points) to 5.8 min (bands at 12 k-points) on 16 vCPUs (AMD EPYC), summing to 16 min.", "BoltzTraP2, band interpolation and Boltzmann transport (24 atoms, 16 bands, 117 irreducible k-points): 6 s on 4 vCPUs (AMD EPYC).", "BoltzTraP2, band interpolation and search for valleys (24 atoms, 16 bands, 117 irreducible k-points): 3 s on 4 vCPUs (AMD EPYC).", "Together these used 5.4 vCPU-hours."]}}